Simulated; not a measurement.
{"formula": "BaPd(SeO3)2", "space_group": "C2/c", "property": "infrared spectrum", "method": {"name": "r²SCAN, from the harmonic vibrations at Γ and the Born charges", "program": "dft", "known_error": "In our tests of r²SCAN on 200 measured infrared and Raman lines of 41 crystals, half of the frequencies were within 1.6% and nine in ten within 7%, soft ones worst, but no intensity was compared with a measurement."}, "notes": ["By symmetry, the optical modes are 13Ag + 14Bg, seen in Raman spectra alone; and 15Au + 15Bu, seen in infrared spectra alone.", "Only a few kinds of bond are examined in naming a mode's motion, so it may also stretch others.", "The lines are at their harmonic, transverse frequencies. Stability away from Γ wasn't calculated. Intensities are areas, averaged over directions and for a mole of the formula as it's written. A relative one has the largest as 100, and is null where symmetry forbids the line. Brackets give the direction of the field that is absorbed. Only the main shares of the kinetic energy are given.", "The remaining notes are on the crystal's structure and ground state.", "In our tests on compounds of Rh, Ir, Pd, Pt or Au with oxygen or a halogen, the gap in r²SCAN was typically 30 to 50% narrower than HSE06's, which may itself be too wide."], "structure": {"cell": {"a": 8.332, "b": 5.212, "c": 15.933, "beta": 91.34}, "sites": [["Ba", "4e", 0, 0.034, 0.25], ["Pd", "4a", 0, 0, 0], ["Se", "8f", 0.1371, 0.4904, 0.0913], ["O", "8f", 0.0424, 0.217, 0.6023], ["O", "8f", 0.032, 0.2948, 0.4191], ["O", "8f", 0.1874, 0.4412, 0.1925]], "relaxed_in": "r²SCAN", "starting_structure": "a calculated one from the Materials Project"}, "values": {"infrared_active_lines": 30, "strongest_line_cm-1": 632, "its_intensity_km_per_mol": 1845, "total_intensity_km_per_mol": 4989, "highest_polar_longitudinal_frequency_cm-1": 844, "lines": [{"frequency_cm-1": 31, "symmetry": "Bg", "relative_intensity": null, "raman_active": true, "kinetic_energy": "Ba 47%, Se 28%, O 25%"}, {"frequency_cm-1": 44, "symmetry": "Au (∥ b)", "relative_intensity": 0, "raman_active": false, "kinetic_energy": "Se 39%, Pd 37%, O 22%", "motion": "shifts SeO₃ groups"}, {"frequency_cm-1": 49, "symmetry": "Ag", "relative_intensity": null, "raman_active": true, "kinetic_energy": "Ba 68%, Se 19%"}, {"frequency_cm-1": 49, "symmetry": "Bu (⊥ b)", "relative_intensity": 0, "raman_active": false, "kinetic_energy": "Se 39%, Pd 33%, O 26%", "motion": "shifts SeO₃ groups"}, {"frequency_cm-1": 68, "symmetry": "Ag", "relative_intensity": null, "raman_active": true, "kinetic_energy": "O 47%, Se 42%", "motion": "shifts SeO₃ groups"}, {"frequency_cm-1": 71, "symmetry": "Bg", "relative_intensity": null, "raman_active": true, "kinetic_energy": "Ba 43%, O 31%, Se 26%"}, {"frequency_cm-1": 71, "symmetry": "Au (∥ b)", "relative_intensity": 3, "raman_active": false, "kinetic_energy": "Ba 56%, Pd 19%, O 16%"}, {"frequency_cm-1": 74, "symmetry": "Bu (⊥ b)", "relative_intensity": 1, "raman_active": false, "kinetic_energy": "Ba 60%, Pd 23%"}, {"frequency_cm-1": 81, "symmetry": "Au (∥ b)", "relative_intensity": 0, "raman_active": false, "kinetic_energy": "Se 52%, O 25%, Pd 22%", "motion": "shifts SeO₃ groups"}, {"frequency_cm-1": 96, "symmetry": "Bg", "relative_intensity": null, "raman_active": true, "kinetic_energy": "Se 38%, O 31%, Ba 31%"}, {"frequency_cm-1": 108, "symmetry": "Ag", "relative_intensity": null, "raman_active": true, "kinetic_energy": "Se 63%, O 31%", "motion": "shifts SeO₃ groups"}, {"frequency_cm-1": 114, "symmetry": "Bu (⊥ b)", "relative_intensity": 2, "raman_active": false, "kinetic_energy": "O 50%, Pd 29%, Se 15%"}, {"frequency_cm-1": 115, "symmetry": "Bg", "relative_intensity": null, "raman_active": true, "kinetic_energy": "Se 67%, O 30%", "motion": "shifts SeO₃ groups"}, {"frequency_cm-1": 119, "symmetry": "Au (∥ b)", "relative_intensity": 0, "raman_active": false, "kinetic_energy": "O 45%, Pd 37%"}, {"frequency_cm-1": 122, "symmetry": "Ag", "relative_intensity": null, "raman_active": true, "kinetic_energy": "Se 53%, O 35%", "motion": "shifts SeO₃ groups"}, {"frequency_cm-1": 131, "symmetry": "Bu (⊥ b)", "relative_intensity": 7, "raman_active": false, "kinetic_energy": "Ba 70%"}, {"frequency_cm-1": 143, "symmetry": "Bg", "relative_intensity": null, "raman_active": true, "kinetic_energy": "O 49%, Ba 35%, Se 16%"}, {"frequency_cm-1": 151, "symmetry": "Ag", "relative_intensity": null, "raman_active": true, "kinetic_energy": "O 81%, Se 16%", "motion": "turns SeO₃ groups"}, {"frequency_cm-1": 158, "symmetry": "Bg", "relative_intensity": null, "raman_active": true, "kinetic_energy": "O 48%, Ba 37%"}, {"frequency_cm-1": 166, "symmetry": "Au (∥ b)", "relative_intensity": 0, "raman_active": false, "kinetic_energy": "Pd 35%, Se 32%, O 32%"}, {"frequency_cm-1": 168, "symmetry": "Bu (⊥ b)", "relative_intensity": 0, "raman_active": false, "kinetic_energy": "O 33%, Se 32%, Pd 31%"}, {"frequency_cm-1": 183, "symmetry": "Bu (⊥ b)", "relative_intensity": 0, "raman_active": false, "kinetic_energy": "O 44%, Pd 35%, Se 21%"}, {"frequency_cm-1": 186, "symmetry": "Au (∥ b)", "relative_intensity": 0, "raman_active": false, "kinetic_energy": "O 46%, Pd 33%, Se 20%"}, {"frequency_cm-1": 223, "symmetry": "Au (∥ b)", "relative_intensity": 5, "raman_active": false, "kinetic_energy": "O 75%, Se 18%", "motion": "turns SeO₃ groups"}, {"frequency_cm-1": 230, "symmetry": "Bu (⊥ b)", "relative_intensity": 1, "raman_active": false, "kinetic_energy": "O 74%, Se 16%", "motion": "turns SeO₃ groups"}, {"frequency_cm-1": 237, "symmetry": "Ag", "relative_intensity": null, "raman_active": true, "kinetic_energy": "O 88%", "motion": "turns SeO₃ groups"}, {"frequency_cm-1": 248, "symmetry": "Bg", "relative_intensity": null, "raman_active": true, "kinetic_energy": "O 87%", "motion": "turns SeO₃ groups"}, {"frequency_cm-1": 262, "symmetry": "Bg", "relative_intensity": null, "raman_active": true, "kinetic_energy": "O 70%, Se 27%"}, {"frequency_cm-1": 269, "symmetry": "Ag", "relative_intensity": null, "raman_active": true, "kinetic_energy": "O 76%, Se 24%", "motion": "turns SeO₃ groups"}, {"frequency_cm-1": 280, "symmetry": "Bu (⊥ b)", "relative_intensity": 0, "raman_active": false, "kinetic_energy": "O 51%, Pd 39%"}, {"frequency_cm-1": 280, "symmetry": "Au (∥ b)", "relative_intensity": 5, "raman_active": false, "kinetic_energy": "O 50%, Pd 41%"}, {"frequency_cm-1": 303, "symmetry": "Bu (⊥ b)", "relative_intensity": 7, "raman_active": false, "kinetic_energy": "O 51%, Pd 26%, Se 23%"}, {"frequency_cm-1": 311, "symmetry": "Au (∥ b)", "relative_intensity": 0, "raman_active": false, "kinetic_energy": "O 56%, Se 22%, Pd 22%"}, {"frequency_cm-1": 357, "symmetry": "Bg", "relative_intensity": null, "raman_active": true, "kinetic_energy": "O 91%", "motion": "bends SeO₃ groups"}, {"frequency_cm-1": 357, "symmetry": "Bu (⊥ b)", "relative_intensity": 3, "raman_active": false, "kinetic_energy": "O 90%", "motion": "bends SeO₃ groups"}, {"frequency_cm-1": 359, "symmetry": "Ag", "relative_intensity": null, "raman_active": true, "kinetic_energy": "O 90%", "motion": "bends SeO₃ groups"}, {"frequency_cm-1": 362, "symmetry": "Au (∥ b)", "relative_intensity": 11, "raman_active": false, "kinetic_energy": "O 90%", "motion": "bends SeO₃ groups"}, {"frequency_cm-1": 478, "symmetry": "Ag", "relative_intensity": null, "raman_active": true, "kinetic_energy": "O 90%", "motion": "bends SeO₃ groups"}, {"frequency_cm-1": 481, "symmetry": "Bg", "relative_intensity": null, "raman_active": true, "kinetic_energy": "O 90%", "motion": "bends SeO₃ groups"}, {"frequency_cm-1": 510, "symmetry": "Au (∥ b)", "relative_intensity": 2, "raman_active": false, "kinetic_energy": "O 85%", "motion": "bends SeO₃ groups"}, {"frequency_cm-1": 512, "symmetry": "Bu (⊥ b)", "relative_intensity": 2, "raman_active": false, "kinetic_energy": "O 85%", "motion": "bends SeO₃ groups"}, {"frequency_cm-1": 549, "symmetry": "Bg", "relative_intensity": null, "raman_active": true, "kinetic_energy": "O 88%", "motion": "bends SeO₃ groups"}, {"frequency_cm-1": 549, "symmetry": "Ag", "relative_intensity": null, "raman_active": true, "kinetic_energy": "O 88%", "motion": "bends SeO₃ groups"}, {"frequency_cm-1": 585, "symmetry": "Bu (⊥ b)", "relative_intensity": 19, "raman_active": false, "kinetic_energy": "O 78%", "motion": "bends SeO₃ groups"}, {"frequency_cm-1": 600, "symmetry": "Au (∥ b)", "relative_intensity": 0, "raman_active": false, "kinetic_energy": "O 79%", "motion": "bends SeO₃ groups"}, {"frequency_cm-1": 628, "symmetry": "Bu (⊥ b)", "relative_intensity": 13, "raman_active": false, "kinetic_energy": "O 85%", "motion": "stretches Se–O antisymmetrically"}, {"frequency_cm-1": 632, "symmetry": "Au (∥ b)", "relative_intensity": 100, "raman_active": false, "kinetic_energy": "O 85%", "motion": "stretches Se–O antisymmetrically"}, {"frequency_cm-1": 645, "symmetry": "Ag", "relative_intensity": null, "raman_active": true, "kinetic_energy": "O 86%", "motion": "stretches Se–O antisymmetrically"}, {"frequency_cm-1": 645, "symmetry": "Bg", "relative_intensity": null, "raman_active": true, "kinetic_energy": "O 86%", "motion": "stretches Se–O antisymmetrically"}, {"frequency_cm-1": 698, "symmetry": "Bu (⊥ b)", "relative_intensity": 50, "raman_active": false, "kinetic_energy": "O 86%", "motion": "stretches Se–O antisymmetrically"}, {"frequency_cm-1": 727, "symmetry": "Au (∥ b)", "relative_intensity": 11, "raman_active": false, "kinetic_energy": "O 89%", "motion": "stretches Se–O"}, {"frequency_cm-1": 734, "symmetry": "Bg", "relative_intensity": null, "raman_active": true, "kinetic_energy": "O 89%", "motion": "stretches Se–O"}, {"frequency_cm-1": 736, "symmetry": "Ag", "relative_intensity": null, "raman_active": true, "kinetic_energy": "O 89%", "motion": "stretches Se–O"}, {"frequency_cm-1": 809, "symmetry": "Bu (⊥ b)", "relative_intensity": 25, "raman_active": false, "kinetic_energy": "O 87%", "motion": "stretches Se–O"}, {"frequency_cm-1": 841, "symmetry": "Au (∥ b)", "relative_intensity": 0, "raman_active": false, "kinetic_energy": "O 84%, Se 16%", "motion": "stretches Se–O"}, {"frequency_cm-1": 842, "symmetry": "Ag", "relative_intensity": null, "raman_active": true, "kinetic_energy": "O 85%, Se 15%", "motion": "stretches Se–O"}, {"frequency_cm-1": 843, "symmetry": "Bg", "relative_intensity": null, "raman_active": true, "kinetic_energy": "O 85%, Se 15%", "motion": "stretches Se–O"}]}, "ground_state": {"method": "r²SCAN", "program": "dft", "energy_above_hull_meV_per_atom": 0, "magnetic_order": "none"}, "notes_on_the_results": {"notes": ["The Born charges, as means over directions and each element's atoms, are 2.84 for Ba, 1.45 for Pd, 2.81 for Se and −1.65 for O. A line's dipole needn't follow from the mean Born charges, since their principal values run from 0.13 to 2.53 for Pd, from 1.44 to 3.87 for Se and from −3.10 to −0.58 for O."]}, "run_times": {"this_property": ["r²SCAN DFPT Γ-point phonons, permittivity and Born charges with their ground state (20 atoms, 48 k-points, further k-points of its own for the field's response): 67 s on 16 vCPUs (AMD EPYC)."]}}